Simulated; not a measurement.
{"formula": "Ag3BO3", "space_group": "R-3c", "property": "point defect", "of": {"defect": "Ag vacancy"}, "method": {"name": "r²SCAN supercell at one k-point, searched from several starting structures in PBEsol, corrected for its size, and set against HSE06's band edges", "program": "VASP 6.6.1, with our DFT code for the band edges and the permittivity, and pydefect 0.10.1 for the correction", "known_error": "This sort of defect wasn't checked systematically, but donors' levels deeper than 0.1 eV were 0.4 eV from measured ones on average, and anion vacancies' 0.6 eV, and localised holes were up to 0.8 eV too deep; formation energies were 0.5 eV off for Schottky and Frenkel pairs, nearly all in halides, and a like calculation of neutral oxygen vacancies was 0.8 eV off."}, "notes": ["Charges from +1 to −1 were calculated, in a supercell of 56 atoms whose images lie 9.9 Å apart. There, at one mean-value k-point, away from Γ, VASP relaxed eight defect structures with PBEsol, and then, with r²SCAN, the best at each charge that the defect held. A relaxation stops, often at its first step in the second functional, once it is predicted to gain under 4 meV more in the first or 8 meV in the second, and that gain is counted. One that runs out of steps may have up to 50 meV left. The size correction (after Kumagai and Oba) uses a static permittivity of 9.0 to 14.2 by axis.", "The remaining notes are on the crystal's structure and ground state.", "r²SCAN puts Cu's and Ag's filled d levels too high, so such a compound's gap is typically 0.8 to 1.5 eV too narrow, and can close."], "caution": "Some of these results are doubtful; see the notes after them.", "values": {"host_band_gap_eV": 2.21, "stable_charges": [0, -1], "further_charges_may_be_stable": true, "transition_levels": [{"charges": "0/-1", "above_valence_band_eV": 0.81, "below_conduction_band_eV": 1.4, "kind": "hole localised at the defect"}], "formation_energy_with_fermi_level_at_valence_band_top_eV": {"0": 1.18, "-1": 1.99}, "formation_energy_with_fermi_level_in_mid_gap_eV": 0.89, "growth_for_these_energies": {"chemical_potentials_from_elements_at_0_K_eV": {"Ag": -0.06}, "in_equilibrium_with": ["solid Ag₃O from the Materials Project", "solid Ag₃B₅O₉ from the Materials Project"]}, "unpaired_electrons": {"0": 1, "-1": 0}}, "structure": {"cell": {"a": 9.93, "c": 13.399}, "sites": [["Ag", "36f", 0.0025, 0.4945, 0.1232], ["B", "12c", 0, 0, 0.1252], ["O", "36f", 0.0093, 0.143, 0.1247]], "relaxed_in": "r²SCAN", "starting_structure": "a measured one from the Crystallography Open Database"}, "ground_state": {"method": "r²SCAN", "program": "our DFT code", "energy_above_hull_meV_per_atom": 0, "magnetic_order": "none"}, "notes_on_the_results": {"notes": ["Aligned by the mean electrostatic potential, HSE06's valence-band top lies 0.73 eV below r²SCAN's, and its conduction-band bottom 0.28 eV above r²SCAN's, whose gap is 1.20 eV with the supercell's settings. Unless it is said below, a deep level stays put while those edges move, so its depth changes by that edge's shift.", "At the level (0/−1) the hole is localised on a single Ag (one with 3 O neighbours). Its energy is taken from the orbital that it empties, in the distorted cell with that orbital filled, since r²SCAN would spread it out, and moves with the valence-band top from r²SCAN to HSE06. In our tests holes that spread this far over their neighbours came out 0.2 to 0.3 eV too deep in a cell of the usual size. It isn't known whether the defect can turn positive, since no starting structure put a second hole into the first one's distortion.", "At a charge of −1, its 2 nearest O (at first 2.13 Å away) move about 0.2 Å outwards. At a charge of 0 the defect has the localised hole. 47% of its orbital is on one Ag, with 19% in all on two O nearby. The Ag's 3 bonds to O, of 2.14 to 2.54 Å, shorten by between 0.04 and 0.30 Å.", "By these energies the crystal can't form from O₂ at 1000 K and 1 bar (−1.10 eV for O), so the growth that needs the least of that gas is taken, whether or not it is the best.", "The following capture's numbers are only for information, and aren't settled, since the carrier is loosely trapped, and in GaN such a one's emission came out 0.8 eV too low. At a charge of 0 the defect can capture an electron from the conduction-band bottom, which frees 1.40 eV. The atoms then move, by 3.5 amu^½ Å in mass-weighted distance, and give 0.52 eV to phonons, so the emission peaks at 0.88 eV. Of that relaxation, 0.18 eV is the correction for the cell's size, mostly for the ions' polarisation beyond it. The motion and its forces are only those within the cell. By the forces that set off that motion, the phonons' mean energy is 59 meV, and so the Huang–Rhys factor is 8.8. That makes the band 0.41 eV wide at half its height in the cold, and 0.46 eV at 300 K. The two states' parabolas cross 0.37 eV up, which is the classical barrier to capture without light. Any error in HSE06's gap passes into these energies.", "At a charge of +1 at least one starting structure didn't settle, or rearranged the whole cell, and is left out.", "With the Fermi level less than 0.22 eV below the conduction-band bottom its energy is below zero, so it would form until it had pushed the Fermi level back."]}, "run_times": {"this_property": ["Our DFT code, r²SCAN single point (28 atoms, 32 k-points): 12 s on 4 vCPUs (AMD EPYC).", "Our DFT code, HSE06 single point with band energies (28 atoms, 50 k-points, bands at 2 k-points): 3.4 min on 16 vCPUs (AMD EPYC).", "Our DFT code, r²SCAN single point with band energies (28 atoms, 54 k-points, bands at 4 k-points): 17 s on 4 vCPUs (AMD EPYC).", "Our DFT code, r²SCAN DFPT Γ-point phonons, permittivity and Born charges with their ground state (28 atoms, 80 k-points, further k-points of its own for the field's response): 3.0 min on 16 vCPUs (AMD EPYC).", "pydefect, finite-size charge corrections, 12 runs: 2 to 4 s each on 4 vCPUs (AMD EPYC), summing to 35 s.", "Its runs, timed or not, include those on the perfect crystal, and any on an element, but not those behind its hull of competing phases."]}}